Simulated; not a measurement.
{"formula": "Y4RhTe2Se", "space_group": "P2/m", "property": "electric field gradients and quadrupole couplings", "method": {"name": "r²SCAN+rVV10", "program": "dft", "known_error": "In our tests on 74 crystals, 83 quadrupole couplings of various elements lay typically 10% from the measured ones, and within 25% four times in five, though small ones can be far off."}, "notes": ["The gradients are for atoms at rest. Vzz is the tensor's principal value of largest size. A site's number counts its element's sites in the structure's order.", "Spin–orbit coupling is left out, which can move the gradients at and beside Te. In our tests it moved some heavy elements' by next to nothing, and Bi's in Bi₂Se₃ by over half."], "caution": "Some of these results are doubtful; see the notes after them.", "values": {"sites": {"Y1": {"Vzz_1e21_V_per_m2": -3.31, "asymmetry": 0.13}, "Y2": {"Vzz_1e21_V_per_m2": -1.71, "asymmetry": 0.86}, "Rh": {"Vzz_1e21_V_per_m2": -9.38, "asymmetry": 0.18, "Vzz_axis": "at 79° to its shortest bond (to Y)"}, "Te1": {"Vzz_1e21_V_per_m2": 4.64, "asymmetry": 0.44}, "Te2": {"Vzz_1e21_V_per_m2": -7.64, "asymmetry": 0.9}, "Se": {"Vzz_1e21_V_per_m2": -2.06, "asymmetry": 0.17}}}, "structure": {"cell": {"a": 7.35, "b": 4.118, "c": 7.436, "beta": 108.86}, "sites": [["Y", "2m", 0.2473, 0, 0.7798], ["Y", "2n", 0.2186, 0.5, 0.207], ["Rh", "1a", 0, 0, 0], ["Te", "1f", 0, 0.5, 0.5], ["Te", "1g", 0.5, 0, 0.5], ["Se", "1e", 0.5, 0.5, 0]], "relaxed_in": "r²SCAN+rVV10", "starting_structure": "a calculated one from the Alexandria database"}, "ground_state": {"method": "r²SCAN+rVV10", "program": "dft", "energy_above_hull_meV_per_atom": 36, "magnetic_order": "none"}, "notes_on_the_results": {"notes": ["By Löwdin's projections, Rh's d orbitals hold 8.47 electrons, and dxy + dx²−y² − (dxz + dyz)/2 − dz² is +0.07, with z along the axis of Vzz. These counts move charge from anions to cations, so they compare only between sites with like neighbours, and to about 0.03 electron. A positive imbalance makes Vzz more positive, but uneven p orbitals, which aren't counted, often outweigh it.", "At Y1, Y2, Te1, Te2 and Se, a coarser mesh of k-points may change the gradient by up to a quarter, or by 0.04 × 10²¹ V/m² where it is small.", "Where the asymmetry is near 1, Vzz's sign and axis say little."]}, "run_times": {"this_property": ["r²SCAN+rVV10 single point with electric field gradients, 2 runs (8 atoms): 23 s (936 k-points) and 33 s (1,760 k-points) on 16 vCPUs (AMD EPYC).", "r²SCAN+rVV10 single point (8 atoms, 384 k-points): 19 s on 16 vCPUs (AMD EPYC).", "Together these used 20 vCPU-minutes."]}}